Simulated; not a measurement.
{"title": "The residual resistivity of Al3Ir (space group P6_3/mmc) with vacancies on sites of Ir, 6.2 for each 100 of all its sites, which is 25% of its Ir sites", "composition, at.%": {"Al": 80.0, "Ir": 20.0}, "the perfect crystal": "Al3Ir (space group P6_3/mmc), P6_3/mmc (194)", "series": ["The residual resistivity of Al3Ir (space group P6_3/mmc) with vacancies on sites of Ir", "The residual resistivity of Al3Ir (space group P6_3/mmc) with defects, about 6 for each 100 of all the crystal's sites", "The residual resistivity of aluminides with vacancies on sites of the other element, about 6 for each 100 of all the crystal's sites"], "method": "The Kubo–Greenwood formula, summed by our own script on the levels and velocities of plane-wave PAW DFT in VASP 6.6.1, in r²SCAN, PBEsol and LDA, all on structures that PBEsol relaxed at 400 eV on 2×2×2 k-points. Each method has one self-consistent run on each cell, on 8 other inequivalent k-points, at 400 eV, with a Gaussian smearing of 0.1 eV and the PBE PAW datasets Al and Ir. The runs have no spin, and no moments were tried. A periodic cell conducts perfectly by itself, so each one's conductivity, as a mean over directions, was summed with an added scattering rate η of 0.1 to 0.5 eV (a Lorentzian's half width), and fitted to 1/(ρ + aη) + cη. The result is the cells' mean ρ, and the extrapolation is our own. The atoms are at rest, so it leaves out phonons, as well as grain boundaries, surfaces, spin–orbit coupling and localisation beyond the cell.", "structures found by": "Three supercells of different shapes each had 144 Al and 48 Ir sites. In each, 12 random Ir atoms were taken out. Each cell was shaken and relaxed on the learned potential PET-MAD, and PBEsol then relaxed its atoms and its cell. The disorder is frozen in, and wasn't annealed. We didn't calculate whether the crystal would hold so much, or would hold it in this form, so a real film may instead have other defects, clusters or a second phase.", "our tests": "We compared about 680 of our results with about 3 defects for each 100 sites, in PBEsol, with the dilute limit by another method and program, which they needn't match exactly. In hosts with ample carriers, about 530 defects with no spin gave a median of 0.99 times that limit, with four fifths between 0.78 and 1.22 times, and all between 0.3 and 2.5. Another 70 weak scatterers, whose limit is under 5 µΩ·cm, gave 0.8 to 2.3 times, and 34 that were run with spin 0.2 to 1.9. In semimetals and other hosts with few carriers, 46 gave 0.1 to 3.3 times. That leaves out the cases that we call unresolved and ten whose guests lay in another place, and no larger amount was compared. The functionals share these errors, so their spread is no bound on them.", "lab check": "This method narrowly passed its lab check on crystals. r²SCAN (or PBEsol, for three with moments) was off by a factor of 1.32 on average, where our limit for passing is 1.35, against the measured residual resistivities of 21 crystals with 2 to 26% of vacancies or solutes. It gave 0.6 to 1.3 times the measured value, but 3.5 times for one nitride whose perfect crystal is unstable. It put in the right order all ten pairs that differ only in amount, and whose measured values differ by over 20%. None had interstitials or exchanged atoms, and none was of NiAl, TiN, Ru, Mo, Rh or Ir.", "doubts": ["Some of these results are doubtful; see the notes after them."], "results": {"r²SCAN": {"the residual resistivity, in µΩ·cm": 185, "the same from each cell alone, µΩ·cm": [139, 199, 219], "the same from η of 0.2 to 0.6 eV, µΩ·cm": 195, "the same for the perfect crystal, which should give zero, µΩ·cm": 11.0, "states at the Fermi level, per eV and atom": 0.21, "the perfect crystal's states there": 0.22}, "PBEsol": {"the residual resistivity, in µΩ·cm": 169, "the same from each cell alone, µΩ·cm": [128, 183, 195], "the same from η of 0.2 to 0.6 eV, µΩ·cm": 176, "the same for the perfect crystal, which should give zero, µΩ·cm": 9.2, "states at the Fermi level, per eV and atom": 0.24, "the perfect crystal's states there": 0.25}, "LDA": {"the residual resistivity, in µΩ·cm": 168, "the same from each cell alone, µΩ·cm": [126, 184, 193], "the same from η of 0.2 to 0.6 eV, µΩ·cm": 175, "the same for the perfect crystal, which should give zero, µΩ·cm": 9.2, "states at the Fermi level, per eV and atom": 0.24, "the perfect crystal's states there": 0.25}}, "the methods' range, as % of their mean": 10, "the resistivity over the number of defects for each 100 of all the sites, µΩ·cm": {"r²SCAN": 30, "PBEsol": 27, "LDA": 27}, "each element's rough share of the states at the Fermi level within the atoms' spheres, in r²SCAN, %": {"Al": 42, "Ir": 58}, "the relaxed cells, in PBEsol": {"density, g/cm³": 6.3, "the perfect crystal's density, g/cm³": 7.44, "swelling over the perfect crystal with as many sites, % by volume (unsure by 0.5 points or more)": -2.6, "the largest principal strain of any cell against the perfect crystal, at equal volumes, % (unsure by up to 2 points)": 2.3, "rms move of the atoms from their sites, Å": 0.32, "shortest and typical distance from an atom of the first element to the nearest of the second, Å": {"Ir–Ir": [3.98, 4.13], "Ir–Al": [2.4, 2.47], "Al–Al": [2.51, 2.65]}}, "the first cell": {"vectors, Å": [[-6.339, 10.771, -0.114], [12.815, 7.26, 0.054], [-0.118, 0.092, -15.467]], "atoms, Å": [["Al", 6.19, 17.9, -5.88], ["Al", 12.55, 7.45, -1.95], ["Al", 0.31, 2.56, -3.2], ["Al", -4.17, 11.94, -7.19], ["Al", -4.24, 12.0, -4.62], ["Al", 0.06, 2.39, -0.47], ["Al", -0.12, 0.16, -13.7], ["Al", 6.43, 17.98, -9.47], ["Al", -0.1, 2.16, -10.95], ["Al", 2.11, 1.46, -14.74], ["Al", 2.15, 1.38, -12.19], ["Al", 0.06, 2.4, -8.28], ["Al", 10.63, 10.84, -5.55], ["Al", 10.73, 10.32, -1.84], ["Al", -2.22, 5.47, -3.35], ["Al", -0.27, 4.89, -7.57], ["Al", 0.08, 4.86, -4.64], ["Al", -2.18, 5.67, -0.75], ["Al", -2.14, 3.79, -13.35], ["Al", -1.89, 3.77, -9.66], ["Al", -2.37, 6.03, -11.24], ["Al", -0.16, 4.92, -14.78], ["Al", -0.08, 4.7, -11.68], ["Al", -2.44, 6.15, -8.4], ["Al", -4.2, 7.16, -5.96], ["Al", -3.98, 7.3, -2.03], ["Al", -4.28, 9.67, -3.3], ["Al", -2.03, 8.46, -6.99], ["Al", -2.31, 8.06, -4.07], ["Al", -4.52, 9.7, -0.65], ["Al", 8.41, 14.51, -13.47], ["Al", 8.4, 14.46, -9.94], ["Al", -4.28, 9.68, -11.11], ["Al", -2.53, 8.31, -15.39], ["Al", -2.13, 8.51, -12.49], ["Al", -4.09, 9.54, -8.45], ["Al", 2.09, 3.71, -5.94], ["Al", 2.18, 3.76, -1.65], ["Al", 1.97, 6.08, -3.09], ["Al", 4.3, 4.97, -6.94], ["Al", 4.18, 4.95, -4.38], ["Al", 1.96, 6.2, -0.3], ["Al", 2.09, 4.09, -13.37], ["Al", 1.89, 3.81, -9.81], ["Al", 1.94, 6.39, -11.67], ["Al", 4.08, 5.04, -14.81], ["Al", 4.21, 4.98, -11.98], ["Al", 2.13, 5.98, -8.31], ["Al", 0.07, 7.26, -5.8], ["Al", -0.44, 7.24, -2.04], ["Al", -0.16, 9.48, -3.44], ["Al", 2.18, 8.44, -7.24], ["Al", 2.13, 8.49, -4.41], ["Al", -0.13, 9.45, -0.49], ["Al", 0.11, 7.31, -13.56], ["Al", -0.11, 6.79, -9.75], ["Al", -0.04, 9.52, -11.06], ["Al", 2.11, 8.75, -14.81], ["Al", 2.34, 9.01, -12.26], ["Al", -0.03, 9.48, -8.47], ["Al", -2.03, 10.74, -5.58], ["Al", -1.95, 10.74, -1.93], ["Al", 4.16, 2.47, -3.22], ["Al", 0.04, 11.98, -7.1], ["Al", 0.14, 12.01, -4.3], ["Al", 4.27, 2.49, -0.54], ["Al", -2.07, 10.89, -13.81], ["Al", -2.08, 10.85, -9.75], ["Al", 4.21, 2.53, -10.84], ["Al", -0.05, 12.14, -15.19], ["Al", -0.1, 12.14, -12.28], ["Al", -2.04, 13.25, -8.34], ["Al", 0.03, 14.42, -5.81], ["Al", 0.06, 14.03, -2.03], ["Al", 6.39, 5.91, -3.12], ["Al", 8.37, 4.87, -7.4], ["Al", 8.44, 4.87, -4.48], ["Al", 6.48, 5.78, -0.36], ["Al", 6.43, 4.06, -13.43], ["Al", 0.31, 14.62, -9.93], ["Al", 6.37, 6.45, -11.57], ["Al", 2.23, 15.71, -14.83], ["Al", 2.25, 15.74, -11.87], ["Al", 6.22, 6.07, -8.41], ["Al", 4.4, 7.61, -5.7], ["Al", 4.23, 7.37, -2.02], ["Al", 4.34, 9.88, -3.88], ["Al", 6.64, 8.34, -7.1], ["Al", 6.61, 8.39, -4.18], ["Al", 3.93, 9.73, -0.97], ["Al", 4.28, 7.42, -13.54], ["Al", 4.16, 7.07, -9.85], ["Al", 4.23, 9.55, -10.48], ["Al", 6.06, 8.37, -0.25], ["Al", 6.27, 8.95, -12.27], ["Al", 4.46, 9.72, -7.74], ["Al", 2.48, 10.8, -5.86], ["Al", 1.8, 10.93, -2.19], ["Al", 2.26, 13.3, -3.33], ["Al", 4.32, 12.33, -7.22], ["Al", 4.37, 12.4, -4.61], ["Al", 2.3, 13.22, -0.5], ["Al", 2.17, 11.54, -13.65], ["Al", 2.09, 10.73, -9.61], ["Al", 2.31, 13.04, -11.33], ["Al", 4.32, 12.12, -15.04], ["Al", 4.49, 11.38, -12.32], ["Al", 2.07, 13.15, -8.46], ["Al", 8.91, 7.19, -5.65], ["Al", 8.35, 7.39, -1.92], ["Al", 8.75, 9.65, -3.37], ["Al", 10.66, 8.67, -7.01], ["Al", 11.04, 8.53, -3.95], ["Al", 8.39, 9.66, -0.54], ["Al", 8.14, 7.29, -13.53], ["Al", 8.49, 6.92, -9.64], ["Al", 8.61, 9.58, -10.93], ["Al", 10.44, 8.56, -15.09], ["Al", 10.57, 8.47, -12.32], ["Al", 8.57, 9.61, -8.42], ["Al", 6.09, 10.71, -5.85], ["Al", 6.33, 10.54, -2.07], ["Al", 6.48, 13.25, -3.23], ["Al", 8.4, 11.96, -7.16], ["Al", 8.34, 11.98, -4.57], ["Al", 6.64, 13.17, -0.7], ["Al", 6.34, 10.65, -14.17], ["Al", 6.4, 10.84, -9.75], ["Al", 5.88, 13.41, -11.14], ["Al", 8.55, 12.11, -14.74], ["Al", 8.03, 11.94, -12.14], ["Al", 6.41, 13.27, -8.53], ["Al", 4.32, 14.95, -5.92], ["Al", 4.35, 14.41, -1.95], ["Al", 4.33, 16.74, -3.69], ["Al", 6.56, 15.62, -7.27], ["Al", 6.58, 15.6, -4.51], ["Al", 10.6, 6.07, -0.71], ["Al", 3.97, 14.28, -13.39], ["Al", 3.85, 14.68, -9.67], ["Al", 10.74, 6.22, -10.88], ["Al", 6.08, 15.59, -14.91], ["Al", 6.35, 15.8, -12.35], ["Al", 10.68, 6.17, -7.87], ["Ir", 0.0, 2.37, -5.73], ["Ir", -4.15, 12.03, -1.96], ["Ir", 0.08, 2.65, -13.42], ["Ir", -4.29, 11.99, -9.74], ["Ir", -2.05, 6.02, -5.83], ["Ir", -0.09, 4.73, -1.96], ["Ir", -2.21, 6.22, -13.77], ["Ir", -4.26, 9.62, -5.91], ["Ir", -4.27, 9.75, -13.62], ["Ir", -2.17, 8.38, -9.77], ["Ir", 2.32, 6.19, -5.66], ["Ir", 4.38, 4.85, -1.9], ["Ir", 4.26, 4.69, -9.41], ["Ir", 0.21, 9.71, -5.98], ["Ir", 1.8, 8.39, -1.88], ["Ir", 0.23, 9.92, -13.5], ["Ir", 1.94, 8.25, -9.81], ["Ir", 4.21, 2.45, -5.72], ["Ir", 4.27, 2.67, -13.43], ["Ir", 0.04, 12.1, -9.71], ["Ir", 6.5, 6.12, -5.73], ["Ir", 2.16, 15.57, -1.98], ["Ir", 6.36, 8.35, -9.69], ["Ir", 2.28, 13.35, -5.9], ["Ir", 4.21, 11.97, -2.12], ["Ir", 4.21, 12.07, -9.73], ["Ir", 8.43, 9.7, -5.91], ["Ir", 8.61, 9.76, -13.45], ["Ir", 10.63, 8.46, -9.62], ["Ir", 6.41, 13.34, -5.87], ["Ir", 8.5, 11.9, -1.96], ["Ir", 6.26, 13.21, -13.65], ["Ir", 8.57, 12.01, -9.66], ["Ir", 6.46, 15.64, -1.96], ["Ir", 4.19, 16.87, -13.6], ["Ir", 6.23, 15.58, -9.82]]}, "notes_on_the_results": {"doubts": ["Even with no defects, the shaken crystal's atoms ended 0.17 Å (rms) from the sites that another functional gave, so the host is unstable, or its structure depends on the functional. Its own distortion is in these values and in the perfect crystal's.", "In the relaxation up to 11 of a cell's atoms on sites moved by over 0.6 Å, so many of its defects may have changed their form, and the name says only how they began."]}, "run_times": ["relaxations with the learned potential PET-MAD, and not DFT, 4 runs (180 to 192 atoms): 33 to 1,402 s each on 4 vCPUs (AMD EPYC, Intel Xeon).", "PBEsol relaxation, in VASP, 5 runs (180 to 192 atoms): 527 to 2,440 s each on 32 vCPUs (AMD EPYC, Intel Xeon).", "r²SCAN single point with optical matrix elements, in VASP, 6 runs (180 to 192 atoms): 739 to 1,494 s each on 32 vCPUs (AMD EPYC, Intel Xeon).", "PBEsol single point with optical matrix elements, in VASP, 6 runs (180 to 192 atoms): 498 to 927 s each on 32 vCPUs (AMD EPYC, Intel Xeon).", "LDA single point with optical matrix elements, in VASP, 6 runs (180 to 192 atoms): 630 to 1,142 s each on 32 vCPUs (AMD EPYC, Intel Xeon)."]}